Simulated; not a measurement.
{"formula": "Ta2IrS6", "space_group": "C2/m", "property": "orbital make-up of the electronic states", "method": {"name": "r²SCAN+rVV10, with Löwdin's projections of the states", "program": "our DFT code", "known_error": "In our tests on 61 crystals, our DFT code and VASP agreed within 0.05 eV on a centre and 1 point on a share nine times in ten, but another choice of orbitals often changes a share by 10 to 60% of itself, and typically moves a centre by 0.1 eV, or by 0.3 for an early metal's d and 0.7 for a metal's p."}, "notes": ["Our DFT code projects the states on free atoms' orbitals, made orthogonal by Löwdin's method, and our own script averages over energy, so counts and shares are approximate.", "A shell's centre is the mean energy of the middle 80% of its filled states, over all its element's atoms, and its marks are the means around their 10% and 90% points. Its count includes its share of the bonds, so a formally empty shell has one too.", "Energies are from the Fermi level, and states are counted down to −12 eV, or −17 for Ta 5d and S 3p. A shell may have gaps between its marks, so its centre is a mean and needn't be a level. Weight in a distant band can pull a mark far out, and the centre too.", "Densities of states are of both spins, and are converged to about 5%, except beside narrow peaks and in dips. Those at the Fermi level are averaged over about 0.1 eV, so beside a steep edge they take in its tail.", "The rest of the states lies in shells that aren't named, such as most elements' outer s, or in no orbital, as between the atoms. Most metals' empty p shells aren't projected on, so their neighbours' counts and shares take in part of that weight.", "These states are calculated without spin–orbit coupling, which would split Ir 5d and Ta 5d."], "structure": {"cell": {"a": 12.05, "b": 3.205, "c": 9.994, "beta": 116.5}, "sites": [["Ir", "2a", 0, 0, 0], ["Ta", "4i", 0.3172, 0, 0.7077], ["S", "4i", 0.0096, 0, 0.2371], ["S", "4i", 0.2149, 0, 0.1248], ["S", "4i", 0.3392, 0, 0.4598]], "relaxed_in": "r²SCAN+rVV10", "starting_structure": "a calculated one from the Alexandria database"}, "values": {"filled_shells": {"Ir 5d": {"electrons_per_atom": 7.6, "centre_eV": -2.49, "lower_mark_eV": -5.4, "upper_mark_eV": -0.4}, "Ta 5d": {"electrons_per_atom": 3.7, "centre_eV": null, "lower_mark_eV": null, "upper_mark_eV": -0.9}, "S 3p": {"electrons_per_atom": 4.4, "centre_eV": -3.28, "lower_mark_eV": -5.8, "upper_mark_eV": -0.9}}, "states_at_the_fermi_level_per_eV_per_atom": 0.24, "mean_states_per_eV_per_atom_in_ranges_from_the_fermi_level": {"−1.5 to 0 eV": 0.72, "−0.3 to 0 eV": 0.33, "0 to 0.3 eV": 0.21, "0 to 1.5 eV": 0.17}, "shares_at_the_fermi_level_percent": {"S 3p": 40, "Ir 5d": 34, "Ta 5d": 21, "the rest": 6}, "states_at_the_fermi_level_per_eV_per_atom_of_its_element": {"Ir 5d": 0.74, "Ta 5d": 0.22, "S 3p": 0.14}}, "ground_state": {"method": "r²SCAN+rVV10", "program": "our DFT code", "energy_above_hull_meV_per_atom": 93, "magnetic_order": "none"}, "notes_on_the_results": {"notes": ["Part of Ta 5d lies far down, among the s bands, which pull its lower mark down to −10.8 eV, and can pull its centre too, which comes out at −3.89 eV, so neither is given as a value.", "Within 1.5 eV of the Fermi level the density of states, per eV and atom and averaged over about 0.1 eV, is highest (0.96) at −0.60 eV. Within 1.5 eV of the Fermi level it is lowest (0.085) at +0.85 eV."]}, "run_times": {"this_property": ["Our DFT code, r²SCAN+rVV10 single point with density of states (9 atoms, 12×12×12 k-mesh, 22×22×22 k-mesh for the density of states): 4.2 min on 16 vCPUs (Intel Xeon)."]}}